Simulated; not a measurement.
{"formula": "CdIn2S4", "space_group": "Fd-3m", "property": "the band gap in LAK, TASK, mTASK or HLE17, semilocal stand-ins for a hybrid", "method": {"name": "a meta-GGA made for gaps, starting from the crystal as relaxed in r²SCAN", "program": "VASP 6.6.1", "settings": {"functional": "LAK"}, "run_in": "LAK", "in_general": "Each meta-GGA is self-consistent on the ground state's structure and magnetic order, without spin–orbit coupling. In our tests against measured gaps, mean errors for s–p semiconductors and wide-gap insulators were: TASK +0.1 and −0.5 eV, mTASK +0.4 and +0.5, LAK −0.2 and −2.4, HLE17 −0.3 and −1.7, and r²SCAN −0.6 and −2.5. All were low for oxides with empty d shells, and TASK averaged −0.7 in oxides and fluorides. VASP gives the levels, and our own scripts find the band edges. Any check in GPAW calls Libxc through a wrapper of our own for LAK and HLE17, and makes some of its PAW files afresh.", "caveats": ["It is calculated as a normal spinel, with all the Cd on the tetrahedral sites. Real samples can be partly inverted."]}, "structure": {"origin_choice": 2, "cell": {"a": 10.918}, "sites": [["Cd", "8a", 0.125, 0.125, 0.125], ["In", "16d", 0.5, 0.5, 0.5], ["S", "32e", 0.2595, 0.2595, 0.2595]], "relaxed_in": "r²SCAN", "starting_structure": "a measured one from the Crystallography Open Database"}, "values": {"band_gap_in_LAK_in_eV": 2.27, "excess_of_the_least_direct_gap_over_the_band_gap_in_LAK_in_eV": 0.12}, "notes_on_the_results": {"notes": ["Band gap in LAK, by VASP, on the structure that r²SCAN gave: 2.27 eV, indirect, from a point near k = (0.6, 0.6, 0) to Γ. The least direct gap is 2.39 eV, at Γ. Here k is in the reciprocal axes of the conventional cell.", "Band gap in r²SCAN itself, by our DFT code in the ground state: 1.77 eV, indirect, from a point near k = (0.6, 0.6, 0) to Γ."]}, "run_times": {"this_calculation": ["VASP, LAK ground state and band-edge search (14 atoms, 3×3×3 k-mesh): 6.8 min on 16 vCPUs (AMD EPYC)."]}}